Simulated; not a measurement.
{"series": "Knocking atoms off bare Ge(100), with buckled dimers (p(2×2)), then modified (added Br: 2 in the cell, or 1.6 per nm²), along the normal", "what_changes": "the kicked atoms", "about": "These values are gathered from the members' own records, and the series may have further members that aren't given here. A pair of members is compared in the methods that have both. The methods disagree on it if two put it in opposite orders, each by more than any stated margin, and it's otherwise too close to tell if one is within that margin. Signs are counted likewise. A percentage is null where the mean size is within the margin. Agreement between methods doesn't show that they're right.", "quantities": [{"quantity": "the least kick that takes it off, in eV", "methods_and_checks": ["Molecular dynamics in r²SCAN in VASP, on few k-points, with each threshold found to within 3%. Where surfaces are compared, each has one site, chosen for its few bonds to the host, and beside a foreign atom if any is. It needn't be the easiest site. A group's atoms all get the same velocity, and the threshold for a recoil of just one of them could be quite different. A sample was searched again in other functionals. Three thresholds in r²SCAN were checked against electron-beam damage. A threshold's largest part is the energy to free an atom, which was checked by 24 elements' cohesive energies, without zero-point or spin–orbit terms. In r²SCAN those are a mean of 0.36 eV (6%) off, and the differences between elements 0.51 eV (25%), of which 94% have the right sign. The three thresholds meet the marks that were set beforehand, but those differences miss theirs, of 20%, so a comparison between elemental solids is rough."], "members": [{"member": "Br from atom 73, with 1 bond to Ge", "r²SCAN": 3.77}, {"member": "GeBr from atom 71, with 3 bonds to Ge", "r²SCAN": 6.6}]}, {"quantity": "the frozen removal energy, in eV", "methods_and_checks": ["In VASP, on few k-points. The energy to take the kicked atoms far away with every atom frozen, theirs and the slab's, as single points on the r²SCAN structure. The slab and the free atoms are each neutral, and each the lowest that a few starting spins led to. The other methods start from r²SCAN's electronic states, and only rVV10 has long-range dispersion. Nothing relaxes, so it's more than a desorption energy. It can't be measured."], "members": [{"member": "Br from atom 73, with 1 bond to Ge", "r²SCAN": 3.29, "r²SCAN+rVV10": 3.41, "PBEsol": 3.45, "RPBE": 2.94, "HSE06": 3.23}, {"member": "GeBr from atom 71, with 3 bonds to Ge", "r²SCAN": 4.62, "r²SCAN+rVV10": 4.86, "PBEsol": 4.49, "RPBE": 3.55, "HSE06": 4.77}], "agreement": {"margin": 0.1, "all methods": {"on_each_member's_sign": {"agree": 2, "disagree": 0}, "on_each_pair's_order": {"agree": 1, "disagree": 0}}, "r²SCAN+rVV10 against r²SCAN": {"on_each_member's_sign": {"agree": 2, "disagree": 0}, "on_each_pair's_order": {"agree": 1, "disagree": 0}, "mean_difference": 0.18, "mean_absolute_difference_as_percent_of_the_mean_size": 4.6, "mean_absolute_difference_in_changes_between_members_as_percent_of_their_mean_size": 9.0}, "PBEsol against r²SCAN": {"on_each_member's_sign": {"agree": 2, "disagree": 0}, "on_each_pair's_order": {"agree": 1, "disagree": 0}, "mean_difference": 0.015, "mean_absolute_difference_as_percent_of_the_mean_size": 3.7, "mean_absolute_difference_in_changes_between_members_as_percent_of_their_mean_size": 21.8}, "RPBE against r²SCAN": {"on_each_member's_sign": {"agree": 2, "disagree": 0}, "on_each_pair's_order": {"agree": 1, "disagree": 0}, "mean_difference": -0.71, "mean_absolute_difference_as_percent_of_the_mean_size": 18.0, "mean_absolute_difference_in_changes_between_members_as_percent_of_their_mean_size": 54.1}, "HSE06 against r²SCAN": {"on_each_member's_sign": {"agree": 2, "disagree": 0}, "on_each_pair's_order": {"agree": 1, "disagree": 0}, "mean_difference": 0.045, "mean_absolute_difference_as_percent_of_the_mean_size": 2.7, "mean_absolute_difference_in_changes_between_members_as_percent_of_their_mean_size": 15.8}}}]}